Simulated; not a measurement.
{"formula": "SrIrSb", "space_group": "Pnma", "property": "optical response and colour of a metal", "method": {"name": "r²SCAN", "program": "dft", "known_error": "In our tests on 21 metals, its reflectance near 633 nm missed the measured one by 4 percentage points in the median, but by 19 to 28 in copper, TiN and AuAl₂, and in an earlier test by 38 in VN."}, "notes": ["The spectrum is that of independent particles, without local fields or spin–orbit coupling. The free electrons' damping isn't calculated, but taken as 0.1 eV. The transitions between bands are smeared by 0.1 eV, and their lifetimes, which would smooth peaks and dips, are left out.", "A reflectance is a flat surface's at normal incidence, and the colour is that of its mirror reflection in daylight. They and ε are means over polarisations. The film is free-standing and has that mean ε, and the sunlight is AM1.5G. The sphere is far smaller than the wavelength, and a value for a range is a mean over photon energy. The dip is the lowest clear local minimum from 390 to 750 nm, and its place is only rough.", "The lowest plasmon is taken as the first energy at which ε₁ rises through zero with an ε₂ under 2, or under 5 if that zero is sharp. The strongest peak of energy loss can lie far higher. Over 8 eV ε₁ often grazes zero, so the plasmon can be many eV wide, and another zero could have counted. Its energy hasn't been tested against measurement."], "caution": "The crystal's structure or ground state is in some doubt; see the notes after the results.", "values": {"unscreened_plasma_energy_of_free_electrons_eV": 3.48, "least_unscreened_plasma_energy_over_polarisations_eV": 2.81, "polarisation_of_plasmon_and_onset": "along b", "lowest_plasmon_eV": 13.56, "interband_onset_eV": null, "reflectance_percent": {"450 nm": 33, "550 nm": 37, "633 nm": 47, "650 nm": 49}, "permittivity_at_633_nm": {"ε1": -1.5, "ε2": 8.9}, "dip_in_reflectance": {"wavelength_nm": 480, "reflectance_percent": 32}, "interband_ε2": {"0.5 eV": 51, "0.75 eV": 43, "1 eV": 28, "1.25 eV": 19, "1.5 eV": 15, "2 eV": 8.5, "3 eV": 8.1, "5 eV": 6.8}, "plasmonic_quality_−ε1/ε2_at_633_nm": 0.17, "colour_CIELAB": {"L*": 68, "a*": 8, "b*": 7, "C*": 10}, "sunlight_absorbed_by_an_opaque_piece_percent": 48, "daylight_through_a_10_nm_film_percent": 48, "width_of_hyperbolic_range_eV": 0.0, "absorption_of_a_small_sphere_in_water_um2_per_um3": {"400 to 700 nm": 23, "700 to 1350 nm": 7.8}, "mean_interband_ε2_from_800_to_2500_nm": 30}, "structure": {"cell": {"a": 7.712, "b": 4.683, "c": 7.784}, "sites": [["Sr", "4c", 0.0154, 0.25, 0.1851], ["Ir", "4c", 0.3114, 0.25, 0.9023], ["Sb", "4c", 0.1717, 0.25, 0.5835]], "relaxed_in": "r²SCAN", "starting_structure": "a calculated one from the Alexandria database"}, "ground_state": {"method": "r²SCAN", "program": "dft", "energy_above_hull_meV_per_atom": 122, "magnetic_order": "none"}, "notes_on_the_results": {"notes": ["The free electrons' plasma energy is 3.48 eV (2.8 along a, 4.2 along b and 3.3 along c). The plasmon is given for light polarised along b, where the crystal conducts best. That polarisation's ε₁ first rises through zero at 2.40 eV, but with an ε₂ of 5.7 that is too damped to count as a plasmon. The lowest zero that is sharp, or has little loss, is the plasmon at 13.56 eV.", "Up to 8 eV, the mean ε₂ of the transitions between bands has a local peak of 7.1 at 7.3 eV. For light polarised along b, the ε₂ of the transitions between bands is already over 1 at 0.3 eV, the lowest energy that is looked at, so no onset is given. A clear window, in which it stays under 1 just above the plasmon, is looked for only where the plasmon lies under 5 eV.", "At 633 nm, by axis, ε is 3.2 + 11i along a, −3.2 + 6.6i along b and −4.5 + 8.8i along c. Depending on the polarisation, it reflects 40% along a, 49% along b and 54% along c, a contrast of 14 points.", "Between 0.5 and 5 eV, a small sphere of it in water absorbs with its most prominent peak at 2.17 eV, where its cross-section for each volume is 27 μm² per μm³ and ε is −1.4 + 6.2i for the polarisation that absorbs most. By 5 eV that cross-section has risen further, to 52. The sphere's plasmon needs ε₁ near −3.5 and a small ε₂.", "From 5.82 eV to 6.74 eV, ε₁ is negative for one polarisation and positive for another, and that is the widest of several such stretches. But to count as hyperbolic it has to be larger in size than ε₂ in both, and no such range is 0.05 eV wide. Within that stretch it comes nearest at 6.28 eV, where ε is −0.62 + 6.4i along a, 0.81 + 7.4i along b and −0.25 + 6.1i along c.", "The remaining notes are on the crystal's structure and ground state.", "Another structure of this formula, one built by analogy with a form of SrIrP, in space group P2_13, lies 31 meV per atom below the crystal."]}, "run_times": {"this_property": ["r²SCAN single point with independent-particle optics (12 atoms, 224 k-points, 112-point k-mesh for the optics, 205 bands, k·p interpolation between the k-points): 4.5 min on 4 vCPUs (Intel Xeon)."]}}